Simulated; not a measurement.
{"formula": "Ba3In4Sn4", "space_group": "Immm", "property": "relaxed structure and formation energy", "method": {"name": "r²SCAN", "program": "dft", "known_error": "On alloys and other crystals with few anions or none in our tests, it missed measured formation enthalpies by 0.05 eV per atom and volumes by 1.5% on average. Its competing phases and elements may have used any of our builds. Put on one zero, their energies agreed within 0.13 meV per atom in nine of ten, but about one magnetic run in fifty ended in another state."}, "notes": ["A learned potential took the relaxation's first steps, and DFT finished it. No distortion of lower symmetry was looked for, except any that an order of spins or orbitals brings, so the crystal may be unstable against one.", "The values with spin–orbit coupling rest on a further run, with no atom moved. All the others leave it out.", "The hull is built from a list of measured and predicted phases of these elements, in the same method. Most of those were relaxed by a learned potential and then loosely by DFT, which in a few left the potential's cell as it was.", "The states at the Fermi level are averaged over about 0.1 eV.", "A label such as Ba1 counts that element's sites, in the structure's order.", "The formation energy is relative to bcc Ba, tetragonal In and grey Sn.", "Our list of phases has no other structure of this formula, so none was compared.", "r²SCAN puts grey tin, the reference for Sn, about 0.1 eV per atom too far below white tin, the metal (against the real difference in Mehl et al., arXiv:2010.07168). So a metal's formation energy can be about 0.1 eV too high for each Sn atom, as our fit to measured intermetallics also finds, with a wide scatter. That changes its energy above the hull only where elemental Sn is a competing phase."], "caution": "Some of these results are doubtful; see the notes after them.", "structure": {"cell": {"a": 5.396, "b": 7.96, "c": 16.853}, "sites": [["Ba", "2a", 0, 0, 0], ["Ba", "4j", 0.5, 0, 0.3742], ["In", "8l", 0, 0.3039, 0.3299], ["Sn", "4h", 0, 0.184, 0.5], ["Sn", "4i", 0, 0, 0.213]], "relaxed_in": "r²SCAN", "before_relaxation": {"source": "a calculated one from the Alexandria database", "space_group": "Immm", "cell": {"a": 5.508, "b": 7.9, "c": 16.934}, "sites": [["Ba", "2a", 0, 0, 0], ["Ba", "4j", 0.5, 0, 0.3749], ["In", "8l", 0, 0.3037, 0.3278], ["Sn", "4h", 0, 0.1871, 0.5], ["Sn", "4i", 0, 0, 0.211]]}}, "values": {"formation_energy_eV_per_atom": -0.542, "energy_above_hull_meV_per_atom": 70, "cohesive_energy_eV_per_atom": 3.16, "band_gap_eV": 0.0, "states_at_fermi_level_per_eV_per_atom": 0.34, "unenhanced_sommerfeld_coefficient_mJ_per_K2_per_mol_of_atoms": 0.81, "density_g_per_cm3": 6.18, "volume_Å3_per_atom": 32.9, "magnetic_order": "none", "formation_energy_with_spin_orbit_eV_per_atom": -0.544, "band_gap_with_spin_orbit_eV": 0.0, "states_at_fermi_level_with_spin_orbit_per_eV_per_atom": 0.35, "dimensions_of_bonding": 3, "is_polar": false, "nearest_neighbours_Å": {"Sn–Sn": 2.93, "In–Sn": 3.02, "Ba–Sn": 3.59, "Ba–In": 3.7}, "neighbours": {"Ba1": "6 Sn (2 at 3.59 and 4 at 3.69 Å), 8 In at 4.24 Å and 4 Ba at 4.51 Å", "Ba2": "6 In (4 at 3.70 and 2 at 3.78 Å), 8 Sn (4 at 3.73, 2 at 3.83 and 2 at 4.24 Å) and 3 Ba (1 at 4.24 and 2 at 4.51 Å)", "In": "4 Sn (1 at 3.02, 1 at 3.12 and 2 at 3.20 Å), 1 In at 3.12 Å and 5 Ba (2 at 3.70, 1 at 3.78 and 2 at 4.24 Å) [2 more In at 3.91 Å]", "Sn1": "1 Sn at 2.93 Å, 2 In at 3.02 Å and 6 Ba (2 at 3.69 and 4 at 3.73 Å)", "Sn2": "6 In (2 at 3.12 and 4 at 3.20 Å) and 5 Ba (1 at 3.59, 2 at 3.83 and 2 at 4.24 Å)"}, "lowest_mixture_of_other_formulas": [{"formula": "BaSn2", "space_group": "P-3m1", "share_of_atoms": 0.545, "formation_energy_eV_per_atom": -0.696, "structure_is_from": "the Materials Project"}, {"formula": "BaIn4", "space_group": "I4/mmm", "share_of_atoms": 0.455, "formation_energy_eV_per_atom": -0.513, "structure_is_from": "the Materials Project"}], "energy_above_that_mixture_meV_per_atom": 70}, "notes_on_the_results": {"notes": ["In a separate calculation of its elastic constants at 0 K, a strain lowered the structure's energy, so it came out mechanically unstable. These values are for it undistorted.", "No moments survive from a start with parallel spins."]}, "run_times": {"relaxation_and_ground_state": ["The learned potential PET-MAD, first guess at the structure, which DFT may not use (11 atoms): 11 s on 4 vCPUs (AMD EPYC).", "r²SCAN single point, 3 runs (11 atoms): from 15 s (120 k-points, light settings) to 33 s (243 k-points) on 4 vCPUs (AMD EPYC), summing to 66 s.", "r²SCAN single point (11 atoms, 120 k-points, spin-polarised, light settings): 8 s on 16 vCPUs (AMD EPYC).", "r²SCAN relaxation (11 atoms, 135 k-points, 5 steps): 14 s on 16 vCPUs (AMD EPYC).", "r²SCAN single point with band energies (11 atoms, 135 k-points, bands at 110 k-points): 18 s on 16 vCPUs (AMD EPYC).", "r²SCAN single point with density of states (11 atoms, 48 k-points, 384-point k-mesh for the density of states): 11 s on 16 vCPUs (AMD EPYC).", "r²SCAN+SOC single point with density of states (11 atoms, 48 k-points, 384-point k-mesh for the density of states): 30 s on 16 vCPUs (AMD EPYC).", "Together these used 27 vCPU-minutes."]}}